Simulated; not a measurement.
{"formula": "CdZn2S3", "space_group": "Cc", "property": "second-order optical susceptibility", "method": {"name": "r²SCAN perturbation theory to third order, for the electrons at low frequency with the ions held", "program": "The DFT code, with our own scripts for the figures over directions", "known_error": "In our tests on 17 crystals with gaps over 1.5 eV in r²SCAN, a main entry was typically 15% from the one measured with infrared light and at worst 3 times it, in NaNO₂, and small entries were far rougher."}, "notes": ["The response has local fields but no excitons, and keeps r²SCAN's own gap, which is about 2.2 eV on its k-mesh, though a mesh can miss the band edges.", "d is half of χ⁽²⁾, in Voigt's notation with x along a, y along b and z normal to both. Symmetry, and Kleinman's at low frequency, gives the entries that aren't listed, and all change sign in the inverted crystal.", "A powder's d is Kurtz and Perry's root mean square over orientations, which ignores phase matching. The largest d is a size, without its sign.", "The remaining notes are on the crystal's structure and ground state.", "The gap in r²SCAN is typically 20 to 30% too narrow, by our tests."], "values": {"powder_d_pm_per_V": 10.1, "largest_d_with_pump_and_harmonic_polarised_alike_pm_per_V": 13.9, "light_polarised_for_that_d": "at θ = 71° from z and φ = 0° from x", "d_pm_per_V": {"d33": 13.2, "d11": -9.97, "d12": 9.78, "d32": -6.98, "d31": -6.88, "d13": 0.23}, "refractive_indices_for_light_polarised": {"at θ = 26° from z and φ = 180° from x": 2.332, "along b": 2.346, "at θ = 64° from z and φ = 0° from x": 2.347}, "miller_ratio_pm_per_V": 0.111}, "structure": {"cell": {"a": 6.787, "b": 11.804, "c": 6.76, "beta": 109.08}, "sites": [["Cd", "4a", 0, 0.0869, 0], ["Zn", "4a", 0.0004, 0.417, 0.0028], ["Zn", "4a", 0.0017, 0.2547, 0.5038], ["S", "4a", 0.1053, 0.4185, 0.3696], ["S", "4a", 0.1357, 0.2625, 0.8717], ["S", "4a", 0.1386, 0.0947, 0.3946]], "relaxed_in": "r²SCAN", "starting_structure": "a calculated one from the Alexandria database"}, "ground_state": {"method": "r²SCAN", "program": "dft", "energy_above_hull_meV_per_atom": 10, "magnetic_order": "none"}, "notes_on_the_results": {"notes": ["Miller's ratio is the powder's d over the cube of the mean linear susceptibility. The run bounds its own numerical error at 0.01 pm/V in an entry of d."]}, "run_times": {"this_property": ["r²SCAN DFPT Raman tensors and χ⁽²⁾ with their ground state (12 atoms, 4×4×4 k-mesh, 6×6×6 k-mesh for the density and further k-points of its own for the field's response): 7.1 min on 16 vCPUs (AMD EPYC)."]}}